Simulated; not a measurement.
{"formula": "La4N2Te2S", "space_group": "C2/m", "property": "lattice thermal conductivity", "of": {"temperature_K": 300}, "method": {"name": "the phonons' Boltzmann equation with three-phonon, four-phonon and isotope scattering, and wave-like tunnelling between branches, on forces from r²SCAN+rVV10", "program": "The DFT code, phono3py 4.13 and FourPhonon 1.3, with our own scripts for the force constants", "known_error": "In our test of r²SCAN near 300 K on 44 crystals that are bonded in three dimensions, it lay typically 13% above single crystals' measured values and 50% above polycrystals', and one in ten was off by a factor of 2."}, "notes": ["The crystal is taken as perfectly ordered, and any mixing of its elements on one kind of site, as in a solid solution, would usually lower the conductivity, and greatly if their masses differ widely.", "The conductivity is a mean over directions, for the perfect lattice as it is at 0 K, whether or not that survives to this temperature.", "The force constants were fitted to the forces in 158 randomly displaced supercells, with Born charges found by perturbation theory with r²SCAN.", "The strongest bonds set the cubic forces' share, which says little of a loosely held atom.", "The carriers' medians are weighted by the heat that each mode carries, and that of the free path needn't be the product of the other two. These medians follow whichever modes still carry the heat, so more scattering can raise them.", "The carriers' speed along a direction is only its part that way, and the figures that name no direction are of the mean.", "Branches are counted from the lowest at each wavevector.", "The phonons' mesh has 1,350 wavevectors, and a listed mode's share of the heat is that of all its equivalent wavevectors together. The modes nearest Γ also stand for the longer waves that the mesh misses, so their shares, and those of the lowest frequencies, depend on the mesh.", "Tunnelling between branches is in the conductivity, and is left out of the shares of the heat and of the medians.", "An element's sites are numbered in the order in which the structure lists them.", "Wavevectors q are in the reciprocal axes of the conventional cell.", "The values leave out spin–orbit coupling.", "The remaining notes are on the crystal's structure and ground state.", "Without spin–orbit coupling, a narrow gap in r²SCAN+rVV10 of a compound of Sb, Te, Hg or Tl can be too wide as well as too narrow."], "values": {"conductivity_W_per_m_K": 3.6, "conductivity_by_axis_W_per_m_K": {"a": 2.8, "b": 5.5, "c": 2.3}, "principal_conductivities_W_per_m_K": [2.3, 2.9, 5.5], "isotopically_pure_conductivity_W_per_m_K": 3.6, "conductivity_in_100_nm_grains_W_per_m_K": 2.7, "conductivity_by_axis_within_one_100_nm_grain_W_per_m_K": {"a": 2.0, "b": 4.3, "c": 1.6}, "frequency_below_which_heat_is_carried_in_100_nm_grains_cm-1": {"50%": 66, "90%": 326}, "percent_of_heat_by_the_lowest_three_branches_in_100_nm_grains": 55, "lattice_thermal_diffusivity_mm2_per_s": 2.5, "isochoric_heat_capacity_MJ_per_m3_K": 1.43, "heat_carriers": {"median_free_path_nm": 19, "median_speed_km_per_s": 2.0, "median_lifetime_ps": 11, "percent_of_heat_capacity_that_carries_half_the_heat": 3.4}, "heat_carriers_along_the_best_direction": {"median_speed_km_per_s": 1.5, "median_lifetime_ps": 10, "percent_of_heat_capacity_that_carries_half_the_heat": 3.2}, "heat_carriers_along_the_worst_direction": {"median_speed_km_per_s": 1.4, "median_lifetime_ps": 14, "percent_of_heat_capacity_that_carries_half_the_heat": 0.74}, "frequency_below_which_heat_is_carried_cm-1": {"50%": 55, "90%": 142}, "percent_of_heat_by_frequency_cm-1": {"0 to 50": 45, "50 to 100": 36, "100 to 150": 9, "150 to 200": 1, "200 to 250": 1, "250 to 300": 0, "300 to 350": 1, "350 to 400": 2, "over 400": 5}, "percent_of_heat_by_branch": {"1": 17, "2": 25, "3": 23, "4": 4, "5": 3, "6": 3, "7 to 27": 25}, "modes_that_carry_the_most_heat": [{"branch": 3, "at": "q = (0, 1/15, 0)", "equivalent_wavevectors": 2, "frequency_cm-1": 22, "speed_km_per_s": 4.2, "lifetime_ps": 87, "percent_of_heat": 2.4}, {"branch": 3, "at": "q = (0, 0, 1/9)", "equivalent_wavevectors": 2, "frequency_cm-1": 21, "speed_km_per_s": 4.0, "lifetime_ps": 62, "percent_of_heat": 1.4}, {"branch": 2, "at": "q = (1/5, 0, −1/9)", "equivalent_wavevectors": 2, "frequency_cm-1": 13, "speed_km_per_s": 2.4, "lifetime_ps": 180, "percent_of_heat": 1.4}, {"branch": 2, "at": "q = (1/5, 1/15, 0)", "equivalent_wavevectors": 4, "frequency_cm-1": 16, "speed_km_per_s": 2.3, "lifetime_ps": 94, "percent_of_heat": 1.2}, {"branch": 3, "at": "q = (1/5, 1/15, 0)", "equivalent_wavevectors": 4, "frequency_cm-1": 29, "speed_km_per_s": 4.1, "lifetime_ps": 27, "percent_of_heat": 1.1}, {"branch": 1, "at": "q = (0, 1/15, 1/9)", "equivalent_wavevectors": 4, "frequency_cm-1": 16, "speed_km_per_s": 2.2, "lifetime_ps": 83, "percent_of_heat": 1.0}, {"branch": 3, "at": "q = (1/5, 1/15, −1/9)", "equivalent_wavevectors": 4, "frequency_cm-1": 32, "speed_km_per_s": 4.0, "lifetime_ps": 25, "percent_of_heat": 1.0}, {"branch": 3, "at": "q = (1/5, 0, 0)", "equivalent_wavevectors": 2, "frequency_cm-1": 17, "speed_km_per_s": 3.8, "lifetime_ps": 53, "percent_of_heat": 0.9}], "heat_capacity_weighted_anharmonic_linewidth_percent_of_frequency": 1.4, "cubic_forces_at_classical_thermal_displacements_percent_of_harmonic": 15, "four_phonon_percent_of_heat_carrying_phonons_scattering": 7, "tunnelling_percent_of_conductivity": 3}, "structure": {"cell": {"a": 15.764, "b": 4.182, "c": 7.666, "beta": 109.65}, "sites": [["La", "4i", 0.21, 0, 0.1558], ["La", "4i", 0.4636, 0, 0.2346], ["N", "4i", 0.3281, 0, 0.0208], ["Te", "4i", 0.1319, 0, 0.5364], ["S", "2a", 0, 0, 0]], "relaxed_in": "r²SCAN+rVV10", "starting_structure": "a calculated one from the Alexandria database"}, "ground_state": {"method": "r²SCAN+rVV10", "program": "dft", "energy_above_hull_meV_per_atom": 0, "magnetic_order": "none"}, "notes_on_the_results": {"notes": ["The direction of the lowest principal value lies 9° from c.", "The conductivity would be 9% higher without four-phonon scattering, and 4% lower in the relaxation-time approximation.", "Our own correction for the longest sound waves, which phono3py's mesh samples poorly, gives 7% of the conductivity.", "The grains' walls are taken to scatter every phonon. The conductivity in grains includes 0.11 W/(m K) of tunnelling, which was calculated again with the walls' scattering added to the modes' widths. The values by axis within one grain include tunnelling.", "By the fitted force constants, the lowest optical mode at Γ is 70 cm⁻¹, moving the atoms mostly along b, with 94% of its kinetic energy on Te; and the lowest mode of the waves that double the cell, at q = (0, 0, 1/2), is 33 cm⁻¹, moving the atoms mostly along b, with 81% of its kinetic energy on La (49% on La1 and 32% on La2) and 10% on Te. Under 40 cm⁻¹ the fit can be off by tens of cm⁻¹, and can hide a weak instability. A mode can be low because its atoms are heavy, so these shares needn't show which atom is held most loosely.", "A separate calculation of its harmonic spectrum, by frozen waves, found no imaginary mode at its own wavevectors."]}, "run_times": {"this_property": ["Drawing of randomly displaced supercells: 2 s on 4 vCPUs (AMD EPYC).", "r²SCAN+rVV10 single point, 126 runs: from 8 s (36 atoms, 6 k-points) to 30 s (45 atoms, 12 k-points) on 16 vCPUs (AMD EPYC), summing to 29 min.", "r²SCAN+rVV10 single point, 36 runs (27 atoms): from 18 s to 24 s (both of those: 2×2×2 k-mesh) on 4 vCPUs (AMD EPYC), summing to 13 min.", "r²SCAN DFPT permittivity and Born charges with their ground state (9 atoms, 96 k-points, further k-points of its own for the field's response): 45 s on 16 vCPUs (AMD EPYC).", "phono3py and FourPhonon, phonon Boltzmann transport with three-phonon scattering and randomly sampled four-phonon processes, after a fit of force constants to given forces (9 atoms, 1,350 three-phonon q-points): 8.1 min on 16 vCPUs (AMD EPYC).", "Together these used 11 vCPU-hours."]}}